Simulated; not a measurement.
{"formula": "La2CrAl3", "space_group": "R-3m", "property": "magnetocrystalline anisotropy and orbital moments", "method": {"name": "r²SCAN with spin–orbit coupling, in the projected form, by second variation, summed by tetrahedra", "program": "dft", "known_error": "On 20 ferromagnetic metals in our tests, given their measured structures and orders, it had the measured easy direction for 16 and the anisotropy constant within a factor of two for 10, but another order can reverse its sign. r²SCAN has no unique form for spins that can tilt. On 60 random magnets with small cells, in the DFT code but with smearing, older PAW data and coarser k-meshes, the spin–orbit part in its multicollinear form, which we trust less, differed from the projected form's by a median of 21%, and had the other sign for 6. In the projected form, second variation came within 10% of self-consistent runs for 56 of the 58 of those that had both."}, "notes": ["In the calculated order, spins are opposed in all of the Cr–Cr pairs at 5.68 Å and in none at 5.84 Å. The real crystal's pattern can be another.", "The anisotropy is for 0 K, and includes the dipolar energy. We haven't tested the orbital moments against measurements.", "The remaining notes are on the crystal's structure and ground state.", "r²SCAN puts the magnetic metals Cr, Fe and Co too low in energy beside many of their compounds, so one that has been made can seem unstable, most of all where that element is among its competing phases.", "r²SCAN can give a metal moments that are too large, or that the real one lacks, and can choose the wrong order."], "structure": {"cell": {"a": 5.842, "c": 13.706}, "sites": [["La", "6c", 0, 0, 0.3793], ["Cr", "3a", 0, 0, 0], ["Al", "9d", 0.5, 0, 0.5]], "relaxed_in": "r²SCAN", "starting_structure": "a guess, made by putting other elements into a structure that a learned potential had relaxed, and scaling its cell"}, "values": {"anisotropy_constant_MJ_per_m3": 0.38, "anisotropy_energy_meV_per_magnetic_atom": 0.32, "easy_axis": "c", "direction_is_clear_of_the_k_point_error": true, "orbital_moments_μB": {"spins along c": {"La": -0.013, "Cr": -0.035}, "spins along a": {"La": -0.007, "Cr": -0.024}}}, "ground_state": {"method": "r²SCAN", "program": "dft", "energy_above_hull_meV_per_atom": 29, "magnetic_order": "antiferromagnetic"}, "notes_on_the_results": {"notes": ["Spin–orbit coupling is added to the collinear state by second variation. In r²SCAN the spin moments within atomic spheres are La ±0.13, Cr ±3.69 μB.", "The easy axis is c. Spins at right angles to it, along a, cost 0.320 meV per magnetic atom more, so K = 0.379 MJ/m³, to within about 0.006 from the k-points and how they are summed.", "In meV per magnetic atom, the energy along a less that along c is made of +0.324 from spin–orbit coupling in second variation with smearing, +0.010 from removing the smearing and −0.015 from the dipolar fields between the atoms (without a sample's shape). Half the change in each element's spin–orbit energy is La +0.251, Cr +0.056, Al +0.019. That splits what two elements cause together equally between them, and would add up to the first part if second order were exact.", "Orbital moments are means over a site's atoms, projected on orthogonalised (Löwdin) atomic orbitals, in second variation, and positive where parallel to the atom's spin.", "The dipolar part is summed over the spin density of the run without spin–orbit coupling. It leaves out each atom's field on itself, taking an atom to be all the points that lie nearest to it. With touching spheres as the atoms, it would be −0.023 meV per magnetic atom, in place of −0.015.", "In its projected form, r²SCAN sees the spin density only along the direction that is being tested, so a tilt of the spins away from that direction has no exchange field.", "The finest k-mesh has 1,568 points. The directions' energies are summed on it by tetrahedra, which have no smearing but converge more slowly with the k-mesh. The density, the spin and orbital moments and the elements' shares have a Gaussian smearing of 0.1 eV. The PAW data and the cutoff, of 528 eV, are the defaults of the DFT code."]}, "run_times": {"this_property": ["r²SCAN single point (12 atoms, 196 k-points, spin-polarised): 46 s on 4 vCPUs (Intel Xeon).", "NumPy and SciPy, dipolar sum over the spin density: 12 s on 4 vCPUs (Intel Xeon).", "r²SCAN single point with force-theorem magnetic anisotropy, continued from the converged state (12 atoms, 196 k-points, 1,568-point k-mesh for the non-self-consistent bands, spin-polarised): 9.6 min on 4 vCPUs (Intel Xeon).", "Together these used 42 vCPU-minutes."]}}